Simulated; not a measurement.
{"material": "amorphous SiO₂/largely crystalline HfO₂ with an oxide layer of 75% B and 25% Ce", "family": "dipole layers between amorphous silica and largely crystalline hafnia", "design": {"dopant": "B", "codopant": "Ce", "share": 25}, "added_cations_1e14_per_cm2": {"B": 5.44, "Ce": 1.81}, "method": "Learned potentials made this structure. NEP89 quenched the two films, and PET-MAD relaxed them, and then, with every mass set to 25 u, melted the middle of the stack at 5000 K, held it at 3200 K for 4.5 ps, cooled it to 1400 K in 9 ps and then to 100 K, and relaxed it. r²SCAN at 500 eV (PAW, Γ point, dipole correction) then relaxed it for up to 12 steps, towards 0.12 eV/Å. Atoms tagged 0 stayed where the potentials put them, and those tagged 2 moved as one body. The undoped stacks' and crystalline oxides' values were calculated beforehand in the DFT code, with the same PAW files. A threshold shift is the vacuum step of a blank, which is the same stack with a layer of HfO₂, less this stack's.", "check_against_measurements": "This method missed its check: for six elements, differences between mean shifts were 0.32 V off, where 0.25 was allowed and predicting no change gives 0.44. That supports a large change's direction, and not its size. The other quantities are unchecked. No measured shift was compared for B. No measured shift was compared for Ce.", "limits": "There is no silicon channel, gate metal or fixed charge, and the layer was put at the interface by hand. The potentials have no explicit long-range electrostatics. PET-MAD's energies favour large dipoles more than r²SCAN's do, so it probably exaggerates differences between layers. The slab's free faces can set its gap. The melt's height is fixed by an assumed volume for each oxide, which the added thickness mostly repeats.", "note": "This is one small glass. Its step scatters from glass to glass by 0.6 to 1.2 V, depending on the layer, so only the mean of many is a prediction. A state's shares are as the DFT code divides it among the atoms, and another division would give other shares.", "zero_of_the_shifts": "The blank only adds HfO₂ to HfO₂, which should shift nothing, yet its vacuum step lies 0.26 ± 0.05 V from that of the stack with no layer, for an unknown cause. So the zero of these shifts is unsure by about that much, and those from the blank were mostly more negative than the measured ones.", "threshold_shift_of_all_cells_V": {"mean": -0.508, "standard_error": 0.073, "cells": 122, "mean_from_the_stack_with_no_layer": -0.241}, "r2SCAN": {"vacuum_step_hafnia_less_silica_eV": -0.791, "slab_gap_eV": 1.59, "highest_filled_state_shares": {"O": 0.93, "Si": 0.0, "Hf": 0.06, "Ce": 0.01, "B": 0.0}, "lowest_empty_state_shares": {"O": 0.05, "Si": 0.0, "Hf": 0.0, "Ce": 0.95, "B": 0.0}, "threshold_shift_V": -1.212, "largest_force_left_eV_per_angstrom": 0.052, "dopants": {"B": {"effective_coordination_number": 2.95, "oxygen_bond_angstrom": 1.376, "share_of_its_oxygens_on_Si": 0.31, "share_of_its_oxygens_on_Hf": 0.5}, "Ce": {"effective_coordination_number": 5.24, "oxygen_bond_angstrom": 2.238, "share_of_its_oxygens_on_Si": 0.08, "share_of_its_oxygens_on_Hf": 0.77}}, "Si_O_Si_bridges": 43, "oxygens_on_one_Si": 10, "O_O_bonds": 0}, "structure_from_the_learned_potentials": {"cell_angstrom": [10.5, 10.5, 30.0], "elements": "O O Si O Si Si Si O O O O Si O O O O O O O Si O Si O Si O Si Si O O Si O Si O O O O O Si O O Si O Si Si O O Si O O O O Si Si O O O Si O Si O O O O O O O O Si O Si Si O Hf O O Hf O Hf O O Hf O Hf O O O O O Hf Hf O O Hf O O O O Hf O O Hf O O O O O O O Hf Hf O O O O Hf O Hf O Hf Hf O O Hf Hf Hf O O Hf O O Hf O Hf O O O O Hf O Hf O O O O O O Ce B B B O O O O B O O O B B O O Ce O O", "tags": "011100011011011010010101011011011011110001000101111110110001100010011101221111111222212112211211212112111122122121222221122211212222211122112121111111111111111111111", "positions_angstrom": [[1.367, 3.552, 9.492], [0.978, 5.358, 11.413], [7.039, 4.636, 9.88], [4.853, 4.341, 13.631], [2.68, 0.043, 7.697], [1.785, 3.06, 7.996], [7.221, 2.867, 6.381], [6.366, 8.764, 11.773], [8.859, 9.726, 11.416], [1.906, 1.447, 7.929], [4.482, 9.196, 13.647], [4.934, 8.298, 12.388], [5.672, 4.278, 9.084], [2.027, 8.978, 14.604], [4.948, 6.817, 13.012], [3.459, 10.0, 9.043], [2.777, 2.907, 14.034], [0.466, 3.497, 7.071], [2.461, 7.602, 9.023], [1.23, 2.391, 13.62], [6.526, 1.433, 5.98], [2.889, 7.595, 17.331], [8.234, 2.994, 7.733], [7.312, 9.885, 11.055], [9.153, 5.465, 7.003], [4.612, 5.833, 14.236], [6.403, 1.637, 12.863], [6.089, 9.77, 7.214], [6.846, 0.836, 11.547], [3.584, 9.254, 14.991], [8.081, 5.749, 9.322], [10.209, 8.894, 11.199], [0.818, 2.898, 12.13], [5.876, 3.805, 6.594], [1.553, 0.827, 13.462], [9.827, 7.304, 11.172], [6.631, 5.11, 11.418], [1.576, 3.89, 11.077], [10.291, 7.312, 8.316], [7.688, 7.738, 7.791], [4.943, 3.433, 7.904], [10.329, 10.411, 15.105], [8.811, 6.591, 8.124], [9.366, 3.856, 6.851], [3.839, 0.305, 6.549], [3.837, 8.386, 11.185], [5.399, 0.698, 6.946], [3.15, 3.798, 11.539], [9.072, 4.95, 12.476], [5.61, 5.906, 15.489], [2.389, 6.123, 16.801], [10.206, 6.059, 12.134], [7.799, 4.085, 11.989], [5.242, 8.067, 9.004], [7.995, 3.421, 10.488], [10.29, 9.993, 19.018], [3.756, 8.474, 9.575], [8.5, 3.417, 5.461], [6.584, 8.789, 8.381], [4.846, 2.02, 12.581], [10.484, 6.76, 13.564], [1.533, 9.385, 7.4], [3.312, 3.668, 7.694], [7.314, 9.8, 9.43], [6.603, 0.736, 14.174], [0.505, 9.265, 9.793], [5.182, 1.82, 8.136], [0.907, 9.935, 13.942], [7.317, 2.986, 13.058], [3.914, 3.285, 12.881], [1.046, 8.33, 8.579], [0.498, 9.218, 12.564], [8.448, 9.668, 23.004], [4.95, 0.604, 24.532], [4.047, 3.934, 16.711], [10.1, 8.332, 20.347], [6.368, 4.04, 18.701], [5.051, 0.321, 19.233], [3.894, 8.17, 16.173], [4.91, 4.228, 20.884], [1.644, 10.478, 18.504], [10.195, 5.536, 22.723], [1.443, 4.417, 23.008], [3.198, 0.28, 22.72], [3.196, 5.528, 22.714], [8.492, 7.011, 20.82], [10.198, 0.286, 22.712], [0.158, 6.562, 19.683], [3.095, 2.91, 20.372], [6.698, 7.004, 24.105], [1.446, 0.602, 24.533], [1.51, 0.787, 16.604], [3.397, 1.952, 16.287], [1.443, 3.045, 24.482], [4.972, 9.494, 20.915], [3.679, 7.093, 18.688], [4.943, 3.046, 24.486], [10.158, 3.67, 16.627], [3.195, 3.002, 22.526], [4.976, 6.944, 20.828], [6.806, 8.046, 20.421], [8.445, 5.856, 24.539], [9.21, 5.662, 17.241], [6.613, 1.48, 18.705], [3.248, 4.366, 18.882], [3.402, 9.669, 19.023], [10.196, 8.259, 22.526], [6.697, 8.257, 22.522], [6.81, 2.792, 20.294], [10.197, 7.006, 24.111], [4.947, 5.855, 24.528], [4.894, 1.748, 20.612], [10.198, 3.01, 22.525], [8.357, 9.461, 20.806], [3.198, 7.001, 24.101], [3.197, 8.254, 22.517], [10.198, 1.753, 24.106], [6.699, 0.285, 22.715], [6.698, 1.751, 24.11], [3.403, 8.25, 20.448], [1.667, 8.572, 17.638], [8.448, 0.603, 24.532], [1.447, 9.668, 23.004], [3.197, 1.751, 24.11], [10.267, 2.776, 20.384], [6.461, 9.351, 18.85], [8.446, 8.298, 24.478], [5.049, 5.558, 19.382], [4.946, 8.296, 24.476], [8.449, 3.044, 24.48], [4.946, 4.413, 23.007], [6.698, 5.532, 22.716], [8.447, 4.42, 23.01], [1.836, 3.456, 17.079], [1.519, 9.087, 20.811], [8.444, 4.217, 20.805], [1.449, 8.296, 24.477], [4.948, 9.667, 23.004], [1.474, 1.62, 19.905], [8.917, 5.682, 19.342], [1.449, 5.855, 24.534], [9.956, 3.775, 18.688], [6.692, 3.006, 22.529], [3.587, 1.523, 18.224], [9.754, 7.367, 15.719], [2.962, 5.866, 14.507], [8.242, 0.033, 18.246], [2.956, 4.091, 17.557], [9.313, 7.038, 17.009], [10.424, 6.545, 14.886], [7.111, 0.228, 16.404], [8.288, 3.555, 15.949], [3.862, 0.205, 15.565], [0.71, 5.449, 15.362], [6.423, 0.961, 15.522], [0.286, 2.793, 14.824], [5.562, 2.035, 15.891], [9.804, 1.488, 16.926], [2.077, 5.795, 15.52], [0.17, 0.778, 16.131], [6.816, 6.466, 19.055], [8.965, 7.89, 17.992], [6.413, 4.084, 16.408], [1.458, 3.985, 20.951], [8.583, 1.706, 20.228]]}, "structure_after_r2SCAN": {"cell_angstrom": [10.5, 10.5, 30.0], "elements": "O O Si O Si Si Si O O O O Si O O O O O O O Si O Si O Si O Si Si O O Si O Si O O O O O Si O O Si O Si Si O O Si O O O O Si Si O O O Si O Si O O O O O O O O Si O Si Si O Hf O O Hf O Hf O O Hf O Hf O O O O O Hf Hf O O Hf O O O O Hf O O Hf O O O O O O O Hf Hf O O O O Hf O Hf O Hf Hf O O Hf Hf Hf O O Hf O O Hf O Hf O O O O Hf O Hf O O O O O O Ce B B B O O O O B O O O B B O O Ce O O", "tags": "011100011011011010010101011011011011110001000101111110110001100010011101221111111222212112211211212112111122122121222221122211212222211122112121111111111111111111111", "positions_angstrom": [[1.367, 3.552, 9.492], [1.061, 5.418, 11.312], [7.048, 4.629, 9.87], [4.995, 4.38, 13.529], [2.68, 0.043, 7.697], [1.785, 3.06, 7.996], [7.221, 2.867, 6.381], [6.431, 8.787, 11.725], [8.913, 9.763, 11.42], [1.906, 1.447, 7.929], [4.593, 9.29, 13.56], [5.001, 8.342, 12.337], [5.672, 4.278, 9.084], [2.185, 9.045, 14.556], [5.044, 6.866, 12.948], [3.459, 10.0, 9.043], [2.945, 2.914, 13.943], [0.466, 3.497, 7.071], [2.461, 7.602, 9.023], [1.403, 2.394, 13.554], [6.526, 1.433, 5.98], [3.112, 7.648, 17.228], [8.234, 2.994, 7.733], [7.373, 9.912, 11.035], [9.153, 5.465, 7.003], [4.773, 5.859, 14.161], [6.503, 1.669, 12.78], [6.089, 9.77, 7.214], [6.929, 0.884, 11.456], [3.746, 9.324, 14.931], [8.081, 5.749, 9.322], [10.246, 8.912, 11.213], [0.93, 2.967, 12.114], [5.876, 3.805, 6.594], [1.703, 0.836, 13.317], [9.841, 7.33, 11.154], [6.688, 5.105, 11.413], [1.661, 3.942, 11.042], [10.291, 7.312, 8.316], [7.688, 7.738, 7.791], [4.943, 3.433, 7.904], [10.528, 10.516, 15.071], [8.811, 6.591, 8.124], [9.366, 3.856, 6.851], [3.839, 0.305, 6.549], [3.857, 8.41, 11.177], [5.399, 0.698, 6.946], [3.246, 3.87, 11.462], [9.168, 4.953, 12.393], [5.836, 5.936, 15.358], [2.563, 6.186, 16.727], [10.286, 6.074, 12.063], [7.886, 4.093, 11.941], [5.242, 8.067, 9.004], [8.027, 3.419, 10.44], [10.581, 10.096, 18.885], [3.756, 8.474, 9.575], [8.5, 3.417, 5.461], [6.584, 8.789, 8.381], [4.965, 2.079, 12.452], [10.637, 6.733, 13.484], [1.533, 9.385, 7.4], [3.312, 3.668, 7.694], [7.314, 9.8, 9.43], [6.704, 0.735, 14.06], [0.505, 9.265, 9.793], [5.182, 1.82, 8.136], [1.051, 9.98, 13.893], [7.437, 2.997, 13.024], [4.044, 3.342, 12.781], [1.046, 8.33, 8.579], [0.559, 9.214, 12.568], [8.76, 9.75, 22.843], [5.262, 0.685, 24.37], [4.313, 4.034, 16.568], [10.398, 8.399, 20.173], [6.695, 4.139, 18.551], [5.354, 0.418, 19.092], [4.098, 8.176, 16.034], [5.228, 4.303, 20.718], [1.932, 10.55, 18.419], [10.507, 5.617, 22.562], [1.755, 4.498, 22.847], [3.51, 0.362, 22.558], [3.508, 5.609, 22.552], [8.787, 7.095, 20.68], [10.51, 0.367, 22.55], [0.423, 6.629, 19.492], [3.402, 2.986, 20.218], [7.01, 7.085, 23.944], [1.758, 0.684, 24.371], [1.748, 0.9, 16.528], [3.633, 2.041, 16.201], [1.755, 3.126, 24.321], [5.28, 9.576, 20.757], [3.955, 7.161, 18.549], [5.255, 3.127, 24.325], [10.403, 3.766, 16.55], [3.507, 3.083, 22.365], [5.27, 7.026, 20.681], [7.101, 8.14, 20.268], [8.757, 5.937, 24.377], [9.369, 5.776, 17.128], [6.91, 1.576, 18.568], [3.548, 4.462, 18.742], [3.723, 9.751, 18.853], [10.508, 8.34, 22.364], [7.009, 8.338, 22.36], [7.11, 2.87, 20.155], [10.509, 7.087, 23.949], [5.259, 5.936, 24.366], [5.204, 1.818, 20.49], [10.51, 3.091, 22.363], [8.656, 9.546, 20.63], [3.51, 7.082, 23.94], [3.509, 8.335, 22.356], [10.51, 1.834, 23.945], [7.011, 0.366, 22.553], [7.01, 1.832, 23.948], [3.711, 8.342, 20.291], [1.918, 8.644, 17.558], [8.76, 0.684, 24.371], [1.759, 9.749, 22.842], [3.509, 1.832, 23.949], [10.578, 2.843, 20.253], [6.741, 9.437, 18.701], [8.758, 8.379, 24.317], [5.342, 5.653, 19.248], [5.258, 8.377, 24.314], [8.761, 3.126, 24.319], [5.258, 4.494, 22.846], [7.01, 5.613, 22.555], [8.759, 4.501, 22.849], [2.11, 3.56, 16.945], [1.828, 9.175, 20.623], [8.734, 4.292, 20.669], [1.761, 8.377, 24.315], [5.26, 9.748, 22.842], [1.766, 1.69, 19.802], [9.163, 5.748, 19.227], [1.761, 5.936, 24.372], [10.238, 3.88, 18.568], [7.004, 3.087, 22.368], [3.859, 1.662, 18.141], [9.988, 7.453, 15.62], [3.128, 5.868, 14.443], [8.536, 0.1, 18.111], [3.234, 4.198, 17.429], [9.53, 7.152, 16.911], [10.61, 6.58, 14.808], [7.35, 0.306, 16.273], [8.556, 3.654, 15.807], [4.069, 0.242, 15.561], [0.885, 5.48, 15.298], [6.616, 1.005, 15.409], [0.507, 2.758, 14.798], [5.78, 2.097, 15.774], [10.046, 1.612, 16.878], [2.255, 5.823, 15.459], [0.41, 0.923, 16.055], [7.101, 6.562, 18.911], [9.233, 8.041, 17.875], [6.677, 4.135, 16.29], [1.772, 4.066, 20.783], [8.892, 1.796, 20.074]]}, "run_times": ["melt and quench of 2 cells with the learned potential PET-MAD, 64 runs (165 atoms): 2,127 to 4,550 s each on 4 vCPUs (AMD EPYC, Intel Xeon).", "r²SCAN relaxation, 126 runs (165 atoms): 375 to 9,217 s each on 16 vCPUs (AMD EPYC, Intel Xeon).", "HSE06 single point, 3 runs (165 atoms): 893 to 955 s each on 16 vCPUs (Intel Xeon).", "r²SCAN relaxation, with no result as it passed its time limit: 21,604 s on 16 vCPUs (Intel Xeon)."]}